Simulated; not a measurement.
{"formula": "K4AgNp3O12", "space_group": "Im-3m", "property": "magnetic ground state among collinear orders", "method": {"name": "r²SCAN", "program": "dft", "known_error": "On compounds of Ce, Yb and the actinides in our tests, it told rightly whether a magnet has a net moment or is an antiferromagnet in 29 of 41, and gave moments to 30 of 43 that have no magnetic order."}, "notes": ["The moments are spins alone, and a site's is that within a sphere whose radius is about 0.4 of its atom's shortest bond.", "A label such as O2 counts that element's sites, in the structure's order.", "The values with spin–orbit coupling rest on a further run, with no atom moved and the spins started along c. All the others leave it out. A small change in an actinide's spin doesn't show that the coupling matters little.", "A partly filled 5f shell has several states in r²SCAN, and a calculation can end in one that is up to 0.1 eV per atom above the lowest, with another gap and another ranking of the magnetic orders.", "The moments on neptunium are the spins alone, without the orbital moment, which opposes the spin and is usually as large or larger. The real moments on neptunium, and their order, may be quite different, or they may vanish.", "r²SCAN puts the filled 5f levels of neptunium too high and the empty ones too low, so the real gap may be much wider than r²SCAN's, as it was by 1.5 to 2 eV in our tests of three dioxides.", "The ground state's two gaps alone don't show whether spin–orbit coupling has inverted the bands.", "With spin–orbit coupling a gap in r²SCAN is usually too narrow, unless the bands are inverted, so it needn't be nearer the real one than the gap without."], "caution": "Some of these results are doubtful; see the notes after them.", "structure": {"cell": {"a": 8.574}, "sites": [["K", "8c", 0.25, 0.25, 0.25], ["Ag", "2a", 0, 0, 0], ["Np", "6b", 0, 0.5, 0.5], ["O", "12d", 0.25, 0, 0.5], ["O", "12e", 0.2814, 0, 0]], "relaxed_in": "r²SCAN", "starting_structure": "a calculated one from the Alexandria database"}, "values": {"magnetic_order": "antiferromagnetic", "kind_of_order_is_decided_in_this_method": true, "net_moment_μB_per_formula_unit": 0.0, "site_moments_μB": {"Np": [0.91, -0.91, 0.0], "O2": [0.04, -0.04, 0.0]}, "with_spin_orbit": {"sizes_of_spin_moments_μB": {"Np": {"from": 0.0, "to": 0.86}}}, "without_it_on_the_same_k_points": {"sizes_of_spin_moments_μB": {"Np": {"from": 0.0, "to": 0.91}}}, "list_of_orders": [{"order": "the ground state's order (spins opposed in all of the Np–Np pairs at 4.28 Å and all at 6.07 Å)", "energy_meV_per_magnetic_atom": -7.9}, {"order": "spins opposed in all of the Np–Np pairs at 4.28 Å and none at 6.07 Å", "energy_meV_per_magnetic_atom": -7.6}, {"order": "spins opposed in none of the Np–Np pairs at 4.28 Å and all at 6.07 Å", "energy_meV_per_magnetic_atom": -0.7}, {"order": "parallel spins", "energy_meV_per_magnetic_atom": 0}]}, "ground_state": {"method": "r²SCAN", "program": "dft", "energy_above_hull_meV_per_atom": 5}, "notes_on_the_results": {"notes": ["By their coarse meshes of k-points, the list's energies can be several meV off.", "Spins are opposed in all of the Np–Np pairs at 4.29 Å and in all at 6.06 Å. The spins form alternating (110) layers, 3.0 Å apart. The pairs that O bridges at over 140° are Np–O–Np at 4.29 Å (180°), all opposed.", "This is the lowest state found from 19 collinear starts. The list's distances and energies, per magnetic atom, are from rougher runs with fewer k-points, on one structure close to the final one. With the two compared states relaxed and with the full k-points, this state lies 7.9 meV per magnetic atom below parallel spins. The atoms that count as magnetic here are 2/3 of the Np.", "The starting structure's symmetry leaves electrons in a partly filled degenerate level, so strains that split it were tried too, and led to this state. Parallel spins weren't found with the same distortion, so the small difference between the two may hold more than a coupling of the spins.", "Spin–orbit coupling, which the search of orders leaves out, splits an f shell's levels by itself, so the real crystal may gain nothing by distorting.", "A distortion to a lower symmetry shifts atoms by up to 0.06 Å, which is averaged out in the structure that is given. Before that averaging, 1/3 of Np has 6 O (2 at 1.87 and 4 at 2.09 Å) and 2/3 has 6 O (2 at 1.88, 2 at 2.14 and 2 at 2.20 Å)."]}}